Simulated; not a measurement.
{"formula": "Rb3AlP2", "space_group": "Ibam", "property": "effective masses", "method": {"name": "r²SCAN+rVV10 without spin–orbit coupling or phonons, as the bare bands' conductivity masses, averaged over each edge's carriers at 300 K", "program": "The DFT code and BoltzTraP2 26.3.1", "known_error": "In our tests against HSE06 with spin–orbit coupling, r²SCAN's mean masses were 8% off for the electrons of 12 semiconductors and 13% off for the holes of nine, which were mostly too light."}, "notes": ["A carrier's mass is the harmonic mean over directions.", "The distance to the next band is the least at one k-point, among the states within 0.1 eV of the edge."], "caution": "The crystal's structure or ground state is in some doubt; see the notes after the results.", "values": {"electron_mass_mₑ": 0.25, "electron_masses_by_direction_mₑ": {"along a": 0.2, "along b": 0.27, "along c": 0.33}, "electron_density_of_states_mass_mₑ": 0.25, "effective_density_of_conduction_states_at_300_K_per_cm3": 3.1e+18, "conduction_bottom_at": "Γ", "distance_to_the_next_conduction_band_eV": 1.13, "hole_mass_mₑ": 0.97, "hole_masses_by_direction_mₑ": {"along a": 0.66, "along c": 0.71, "along b": 6.0}, "hole_density_of_states_mass_mₑ": 1.3, "effective_density_of_valence_states_at_300_K_per_cm3": 3.8e+19, "valence_top_at": "Γ", "distance_to_the_next_valence_band_eV": 0.35}, "structure": {"cell": {"a": 7.895, "b": 14.56, "c": 6.522}, "sites": [["Rb", "4a", 0, 0, 0.25], ["Rb", "8j", 0.2143, 0.3202, 0], ["Al", "4b", 0.5, 0, 0.25], ["P", "8j", 0.1677, 0.5866, 0]], "relaxed_in": "r²SCAN+rVV10", "starting_structure": "a calculated one, made by putting other elements into a structure from the Materials Project or the Crystallography Open Database and relaxing it with the learned potential PET-OMat"}, "ground_state": {"method": "r²SCAN+rVV10", "program": "dft", "energy_above_hull_meV_per_atom": 12, "magnetic_order": "none"}, "notes_on_the_results": {"notes": ["The remaining notes are on the crystal's structure and ground state.", "At its size, the gap in r²SCAN+rVV10 is typically 20 to 40% too narrow, by our tests, and can be under half the real one."]}, "run_times": {"this_property": ["r²SCAN+rVV10 single point with band energies, 6 runs (12 atoms, 72 k-points): from 6 s (bands at 32 k-points) to 17 s (bands at 320 k-points) on 16 vCPUs, summing to 67 s.", "BoltzTraP2, band interpolation and Boltzmann transport (12 atoms, 4 bands, 458 irreducible k-points): 10 s on 4 vCPUs (Intel Xeon).", "Together these used 19 vCPU-minutes."]}}